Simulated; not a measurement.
{"formula": "LiBa3RuIrO9", "space_group": "P6_3mc", "property": "magnetic ground state among collinear orders", "method": {"name": "r²SCAN", "program": "dft", "known_error": "On insulators without a U in our tests, it told rightly whether a magnet has a net moment or is an antiferromagnet in 124 of 135, missed measured ordered moments by 0.4 μB on average, and gave an order to 9 of 22 that really have none. Its competing phases and elements may have used any of our builds. Put on one zero, their energies agreed within 0.13 meV per atom in nine of ten, but about one magnetic run in fifty ended in another state."}, "notes": ["The moments are spins alone, and a site's is that within a sphere whose radius is about 0.4 of its atom's shortest bond. That holds only a third to three quarters of a 4d or 5d ion's spin.", "A label such as O1 counts that element's sites, in the structure's order.", "The values with spin–orbit coupling rest on a further run, with no atom moved and the spins started along c. All the others leave it out.", "The magnetic orders were compared without spin–orbit coupling, which is strong on Ru and Ir, and can change which is lowest."], "caution": "Some of these results are doubtful; see the notes after them.", "structure": {"cell": {"a": 5.793, "c": 14.239}, "sites": [["Li", "2a", 0, 0, 0], ["Ba", "2a", 0, 0, 0.2539], ["Ba", "2b", "1/3", "2/3", 0.0889], ["Ba", "2b", "1/3", "2/3", 0.4143], ["Ru", "2b", "1/3", "2/3", 0.8509], ["Ir", "2b", "1/3", "2/3", 0.6565], ["O", "6c", 0.1744, 0.8256, 0.5867], ["O", "6c", 0.1738, 0.8262, 0.9175], ["O", "6c", 0.4831, 0.5169, 0.7504]], "relaxed_in": "r²SCAN", "starting_structure": "a calculated one from the Materials Project"}, "values": {"magnetic_order": "ferrimagnetic", "kind_of_order_is_decided_in_this_method": true, "net_moment_μB_per_formula_unit": 0.0, "site_moments_μB": {"Ru": 1.3, "Ir": -0.98, "O1": -0.29, "O2": 0.22, "O3": -0.04}, "with_spin_orbit": {"sizes_of_spin_moments_μB": {"Ru": 1.29, "Ir": 0.93, "O": {"from": 0.04, "to": 0.28}}, "net_spin_moment_μB_per_formula_unit": 0.12}, "without_it_on_the_same_k_points": {"sizes_of_spin_moments_μB": {"Ru": 1.3, "Ir": 0.98, "O": {"from": 0.04, "to": 0.29}}, "net_spin_moment_μB_per_formula_unit": 0.0}, "list_of_orders": [{"order": "the ground state's order (spins opposed in all of the Ir–Ru pairs at 2.76 Å and all at 5.52 Å)", "energy_meV_per_magnetic_atom": -110}, {"order": "spins opposed in all of the Ir–Ru pairs at 2.76 Å and 2/3 at 5.52 Å", "energy_meV_per_magnetic_atom": -98}, {"order": "spins opposed in all of the Ir–Ru pairs at 2.76 Å and 1/3 at 5.52 Å", "energy_meV_per_magnetic_atom": -79}, {"order": "spins opposed in none of the Ir–Ru pairs at 2.76 Å and all at 5.52 Å", "energy_meV_per_magnetic_atom": -66}, {"order": "parallel spins", "energy_meV_per_magnetic_atom": 0}]}, "ground_state": {"method": "r²SCAN", "program": "dft", "energy_above_hull_meV_per_atom": 0}, "notes_on_the_results": {"notes": ["By their coarse meshes of k-points, the list's energies can be several meV off.", "Spins are opposed in all of the Ir–Ru pairs at 2.77 Å.", "This is the lowest state found from ten collinear starts. The list's distances and energies, per Ru or Ir atom, are from rougher runs with fewer k-points, on the structure relaxed from parallel spins. With the two compared states relaxed and with the full k-points, this state lies 118 meV per Ru or Ir atom below parallel spins. The list leaves out further states, from −56 up.", "Without a U, the gap in r²SCAN of a compound with moments on an open d shell can be several times too narrow."]}}